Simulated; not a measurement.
{"formula": "CdSO3", "space_group": "P2_1/c", "property": "refractive index and optical absorption", "method": {"name": "r²SCAN by independent particles, moved to HSE06's gap, without excitons, local fields, phonons or spin–orbit coupling", "program": "dft", "known_error": "In our tests on 54 crystals with direct gaps over 1.2 eV, it missed the refractive index measured below the gap by 3% on average, while Abbe numbers were about a quarter too high, and absorption near the edge was often only half the measured."}, "notes": ["The remaining notes are on the crystal's structure and ground state.", "The gap in r²SCAN is typically 20 to 30% too narrow, by our tests."], "structure": {"cell": {"a": 5.583, "b": 12.663, "c": 8.575, "beta": 100.86}, "sites": [["Cd", "4e", 0.1276, 0.2463, 0.1555], ["Cd", "4e", 0.3192, 0.5794, 0.1129], ["S", "4e", 0.0914, 0.5213, 0.7449], ["S", "4e", 0.4685, 0.6749, 0.5133], ["O", "4e", 0.0092, 0.592, 0.2568], ["O", "4e", 0.0827, 0.0763, 0.6585], ["O", "4e", 0.2562, 0.7447, 0.001], ["O", "4e", 0.3019, 0.2419, 0.9221], ["O", "4e", 0.336, 0.5213, 0.8629], ["O", "4e", 0.4895, 0.1581, 0.1574]], "relaxed_in": "r²SCAN", "starting_structure": "a calculated one from the Materials Project"}, "values": {"refractive_index_at_long_wavelengths": 1.75, "electronic_permittivity": 3.08, "refractive_index_at_589_nm": 1.78, "refractive_index_at_589_nm_by_polarisation": {"at 4° from c": 1.76, "along b": 1.77, "nearly perpendicular to the bc plane": 1.81}, "birefringence_at_long_wavelengths": 0.054, "birefringence_at_589_nm": 0.056, "abbe_number": 42, "onset_of_direct_absorption_at_1_per_μm_eV": 5.09, "onset_above_band_gap_eV": 0.13, "onset_of_direct_absorption_at_10_per_μm_eV": 5.84, "direct_absorption_at_589_nm_per_μm": 0, "efficiency_of_an_ideal_solar_cell_0.5_μm_thick_by_direct_absorption_percent": 0.0}, "ground_state": {"method": "r²SCAN", "program": "dft", "energy_above_hull_meV_per_atom": 112, "magnetic_order": "none"}, "notes_on_the_results": {"notes": ["Every transition is moved up by 1.01 eV, which makes the least direct gap 4.96 eV, as in HSE06. That is also its band gap.", "The transition across r²SCAN's least direct gap, at Γ, is weak: its Kane energy 2|p|²/m is 0.21 eV, as a mean over polarisations. The first transition at that point whose mean Kane energy is 1 eV or more lies 1.66 eV higher.", "Some polarisation reaches 1 per μm at 5.02 eV, and at 5.62 eV all of them do, a spread of 0.60 eV. The first polarisation lies along b and the last nearly perpendicular to the bc plane, 90° apart.", "Up to 12 eV, the mean ε₂, smoothed by 0.1 eV, has peaks of 3.3 at 7.8 eV and 2.5 at 9.4 eV.", "The onsets share the error of HSE06's gap. In our tests on crystals other than halides to which it gave 4 to 6 eV, HSE06 missed 14 measured band gaps by 0.4 eV on average, nearly always too narrow, and 28 edges of absorption by as much, either way.", "The remaining notes are on the crystal's structure and ground state.", "Another structure of this formula, one from the Materials Project in space group P2_1/c too but with its atoms arranged differently, lies 6 meV per atom below the crystal."]}, "run_times": {"this_property": ["HSE06 single point with band energies (40 atoms, 12 k-points, bands at 6 k-points): 46 s on 16 vCPUs (Intel Xeon).", "r²SCAN single point with independent-particle optics (40 atoms, 36 k-points, 18-point k-mesh for the optics, 301 bands, k·p interpolation between the k-points): 2.3 min on 16 vCPUs (Intel Xeon).", "r²SCAN single point with independent-particle optics (40 atoms, 36 k-points, 1 k-point for the optics, 71 empty bands): 32 s on 16 vCPUs (Intel Xeon).", "Together these used 58 vCPU-minutes."]}}